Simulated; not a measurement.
{"formula": "V5B6", "space_group": "Cmmm", "property": "surface energy and work function", "of": {"face": "(1 3 1)", "termination": "B, with V2B2 at 0.23 Å beneath it as cut"}, "method": {"name": "r²SCAN on a slab", "program": "dft", "known_error": "In our r²SCAN tests, work functions were 0.2 eV too low on average and up to 0.7 (37 faces of 16 crystals), and five elements' mean surface energies within 21% of measurement; compounds' are untested."}, "notes": ["The surface stress is rough: in our test on one face of a metal, it went from 0.8 to 1.9 N/m with the mesh and the thickness.", "The slab is bare and stoichiometric. A learned potential (PET-OMat) chose its cut and starting positions, from which r²SCAN relaxed it. A reconstruction may have been missed, and no other thickness was tried."], "structure": {"cell": {"a": 2.965, "b": 21.134, "c": 3.03}, "sites": [["V", "2a", 0, 0, 0], ["V", "4i", 0, 0.3834, 0], ["V", "4j", 0, 0.1943, 0.5], ["B", "4i", 0, 0.274, 0], ["B", "4j", 0, 0.085, 0.5], ["B", "4j", 0, 0.4592, 0.5]], "relaxed_in": "r²SCAN", "starting_structure": "a calculated one from the Materials Project", "slab": {"atoms": 66, "thickness_A": 12.2, "surface_cell": {"a": 4.24, "b": 11.09, "gamma": 95.8}}}, "values": {"surface_energy_J_per_m2": 3.21, "work_function_eV": 4.67, "tensile_surface_stress_averaged_over_directions_N_per_m": 3.6, "outer_atoms_move_out_from_slab_middle_A": {"B": -0.04}}, "ground_state": {"method": "r²SCAN", "program": "dft", "energy_above_hull_meV_per_atom": 4, "magnetic_order": "none"}, "notes_on_the_results": {"notes": ["The cut breaks 38.5 V–B (2.20 to 2.35 Å), 36.3 V–V (2.68 to 3.03 Å) and 6.4 B–B (1.75 to 1.80 Å) bonds per nm², for the two new faces together."]}, "run_times": {"this_property": ["The learned potential PET-OMat, first guess at the structure, which DFT may not use (11 atoms): 8 s on 4 vCPUs (Intel Xeon).", "The learned potential PET-OMat, screening and relaxations of candidate slabs, 3 runs (at most 112 atoms): from 44 s (1 face) to 3.8 min (15 faces) on 16 vCPUs, summing to 5.3 min.", "r²SCAN relaxation in a fixed cell (66 atoms, 36 k-points, cell with vacuum, 5 steps): 4 s on one H100 GPU.", "r²SCAN single point (66 atoms, 65 k-points, cell with vacuum): 4 s on one H100 GPU.", "r²SCAN single point, 2 runs (11 atoms): 46 s (2,394 k-points) and 48 s (2,080 k-points) on 4 vCPUs.", "r²SCAN relaxation in a fixed cell (11 atoms, 156 k-points, cell with vacuum, 5 steps): 30 s on 4 vCPUs (Intel Xeon 6975P-C).", "r²SCAN relaxation in a fixed cell (44 atoms, 52 k-points, cell with vacuum, 6 steps): 39 s on 16 vCPUs (AMD EPYC).", "r²SCAN single point (11 atoms, 342 k-points, cell with vacuum): 63 s on 4 vCPUs (Intel Xeon Platinum 8259CL).", "r²SCAN single point, 2 runs: 15 s (11 atoms, 2,508 k-points) and 88 s (44 atoms, 114 k-points, cell with vacuum) on 16 vCPUs.", "Together these used 2.3 vCPU-hours and 9 s of an H100.", "These runs were for 3 cuts of its faces together."]}}